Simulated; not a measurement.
{"formula": "V4MoCr3", "space_group": "Pmmm", "property": "magnetic moments under pressure", "method": {"name": "r²SCAN, from cells of slightly less and more volume with the shape and atoms relaxed, at 0 K", "program": "dft", "known_error": "In our tests of r²SCAN on three strongly magnetic metals, the net moment's fall with pressure was within 12% of the measured one in two of them, but three times too small in YFe₂, and in 29 crystals whose d ln m/d ln V was 1 or more, another meta-GGA found no magnetic order in half, and typically differed by a factor of two in the rest."}, "notes": ["r²SCAN can give V, Cr or Mn moments that are too large, or that the real metal lacks, and may then make it far too soft. In one test, on ten metals in which a third or more of the atoms were of those elements and had at least 1 μB, three bulk moduli were 24 to 43% below the measured ones, and the rest within 18%.", "The remaining notes are on the crystal's structure and ground state.", "r²SCAN puts the magnetic metals Cr, Fe and Co too low in energy beside many of their compounds, so one that has been made can seem unstable, most of all where that element is among its competing phases.", "r²SCAN can give a metal moments that are too large, or that the real one lacks, and can choose the wrong order."], "structure": {"cell": {"a": 2.97, "b": 4.187, "c": 8.454}, "sites": [["V", "1a", 0, 0, 0], ["V", "1c", 0, 0, 0.5], ["V", "2r", 0, 0.5, 0.2582], ["Mo", "1f", 0.5, 0.5, 0], ["Cr", "1h", 0.5, 0.5, 0.5], ["Cr", "2s", 0.5, 0, 0.2578]], "relaxed_in": "r²SCAN", "starting_structure": "a calculated one from the Alexandria database"}, "values": {"log_moment_slope_with_log_volume": 5.93, "hydrostatic_bulk_modulus_GPa": 138}, "ground_state": {"method": "r²SCAN", "program": "dft", "energy_above_hull_meV_per_atom": 56, "magnetic_order": "ferrimagnetic"}, "notes_on_the_results": {"notes": ["With 2% less and more volume (steps of 0.02 in ln V), and the shape and atoms relaxed, in the same magnetic order, the pressure changes by +2.83 and −2.69 GPa, which is a bulk modulus of 138 GPa. Each 1% of volume changes a by 0.30%, b by 0.29% and c by 0.41%.", "The integral of the spin density's size, which is 1.13 μB per atom, changes by −12.67% when squeezed and by +11.05% when stretched, so d ln m/d ln V is 5.93. The net moment changes by −0.237 and +0.183 μB per formula unit."]}, "run_times": {"this_property": ["r²SCAN relaxation in a fixed cell, 8 runs (8 atoms, 840 k-points, spin-polarised): from 14 s (3 steps) to 56 s (4 steps) on 16 vCPUs, summing to 4.9 min."]}}